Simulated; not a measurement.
{"formula": "CoIn2TeO8", "space_group": "Cmmm", "property": "orbital make-up of the electronic states", "method": {"name": "r²SCAN+U (U = 2.3 eV on Co), with Löwdin's projections of the states", "program": "our DFT code", "known_error": "In our tests on eleven compounds of Cr to Ni, VASP's U, which acts on other orbitals than our DFT code's, gave the d states 1 to 9 points more of the valence edge, in one made the lowest empty state another band's, and moved the d states' centre up by up to 0.4 eV and the anion's p down by up to 0.6 in the five where those were compared, while another choice of orbitals often changes a share by 10 to 60% of itself."}, "notes": ["Our DFT code projects the states on free atoms' orbitals, made orthogonal by Löwdin's method, and our own script averages over energy, so counts and shares are approximate.", "A shell's centre is the mean energy of the middle 80% of its filled states, over all its element's atoms, and its marks are the means around their 10% and 90% points. Its count includes its share of the bonds, so a formally empty shell has one too.", "What a shell has below the lowest energy that is counted, as in the 2s bands of N, O and F, is left out, so its count can be short.", "Energies are from the Fermi level, and states are counted down to −12 eV, or −17 for In 5s and Te 5s. A shell may have gaps between its marks, so its centre is a mean and needn't be a level. Weight in a distant band can pull a mark far out, and the centre too.", "The U lowers the filled states of the shell that it acts on and raises the empty ones, so these figures depend on its size.", "Densities of states are of both spins, and are converged to about 5%, except beside narrow peaks and in dips. Those at the Fermi level are averaged over about 0.1 eV, so beside a steep edge they take in its tail.", "The rest of the states lies in shells that aren't named, such as most elements' outer s, or in no orbital, as between the atoms. Most metals' empty p shells aren't projected on, so their neighbours' counts and shares take in part of that weight.", "These states are calculated without spin–orbit coupling, which would split In 5p and Te 5p.", "The remaining notes are on the crystal's structure and ground state.", "r²SCAN+U can choose the wrong magnetic order, or give one to a crystal that really has none."], "caution": "The crystal's structure or ground state is in some doubt; see the notes after the results.", "values": {"filled_shells": {"Co 3d": {"electrons_per_atom": 6.8, "centre_eV": -4.61, "lower_mark_eV": -6.7, "upper_mark_eV": -1.7}, "In 5s": {"electrons_per_atom": 0.5, "centre_eV": -5.34, "lower_mark_eV": -7.4, "upper_mark_eV": -2.7}, "In 5p": {"electrons_per_atom": 0.7, "centre_eV": -3.74, "lower_mark_eV": -6.6, "upper_mark_eV": -1.6}, "Te 5s": {"electrons_per_atom": 0.7, "centre_eV": -9.54, "lower_mark_eV": -11.5, "upper_mark_eV": -8.0}, "Te 5p": {"electrons_per_atom": 1.2, "centre_eV": -5.42, "lower_mark_eV": -6.6, "upper_mark_eV": -3.3}, "O 2p": {"electrons_per_atom": 4.9, "centre_eV": -2.5, "lower_mark_eV": -5.8, "upper_mark_eV": -0.6}}, "states_at_the_fermi_level_per_eV_per_atom": 0.2, "mean_states_per_eV_per_atom_in_ranges_from_the_fermi_level": {"−1.5 to 0 eV": 0.85, "−0.3 to 0 eV": 0.33, "0 to 0.3 eV": 0.11, "0 to 1.5 eV": 0.11}, "shares_at_the_fermi_level_percent": {"O 2p": 81, "Co 3d": 13, "In 5p": 1, "In 5s": 1, "the rest": 4}, "states_at_the_fermi_level_per_eV_per_atom_of_its_element": {"Co 3d": 0.32, "In 5s": 0.007, "In 5p": 0.014, "Te 5s": 0.002, "Te 5p": 0.005, "O 2p": 0.25}}, "structure": {"cell": {"a": 6.502, "b": 6.831, "c": 6.328}, "sites": [["Co", "2a", 0, 0, 0], ["In", "4l", 0, 0.5, 0.2456], ["Te", "2d", 0, 0, 0.5], ["O", "4g", 0.2763, 0, 0], ["O", "4h", 0.2918, 0, 0.5], ["O", "8n", 0, 0.1821, 0.2625]], "relaxed_in": "r²SCAN+U (U = 2.3 eV on Co)", "starting_structure": "a guess, made by putting other elements into a known structure and scaling its cell"}, "ground_state": {"method": "r²SCAN+U", "program": "our DFT code", "energy_above_hull_meV_per_atom": 147, "magnetic_order": "antiferromagnetic", "kind_of_order_is_decided_in_this_method": false}, "notes_on_the_results": {"notes": ["Within 1.5 eV of the Fermi level the density of states, per eV and atom and averaged over about 0.1 eV, is highest (1.28) at −0.70 eV. It stays above half of that from −1.53 to −0.43 eV, which reaches beyond those 1.5 eV. Within 1.5 eV of the Fermi level it is lowest (0.022) at +1.00 eV.", "The remaining notes are on the crystal's structure and ground state.", "The magnetic order is undecided, since the lowest states are too close to rank with confidence.", "The electrons with a U may settle in several states, and this is the lowest that a search found in this cell.", "The crystal comes out as a metal with its U, which suits insulators: a U favours moments, and an order of charges or orbitals that would open a gap can be missed."]}, "run_times": {"this_property": ["Our DFT code, r²SCAN+U single point with density of states (24 atoms, 180 k-points, 1,100-point k-mesh for the density of states, spin-polarised): 73 s on 16 vCPUs (AMD EPYC)."]}}